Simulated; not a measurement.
{"formula": "Al2(CN2)3", "space_group": "R-3c", "property": "point defect", "of": {"defect": "interstitial N"}, "method": {"name": "r²SCAN supercell at one k-point, searched from several starting structures in PBEsol, corrected for its size, and set against HSE06's band edges", "program": "VASP 6.6.1, with our DFT code for the band edges and the permittivity, and pydefect 0.10.1 for the correction"}, "notes": ["Charges from +1 to −3 were calculated, in a supercell of 88 atoms whose images lie 10.9 Å apart. There, at one mean-value k-point, away from Γ, VASP relaxed 16 defect structures with PBEsol, and then, with r²SCAN, the best at each charge that the defect held. A relaxation stops, often at its first step in the second functional, once it is predicted to gain under 4 meV more in the first or 8 meV in the second, and that gain is counted. One that runs out of steps may have up to 50 meV left. The size correction (after Kumagai and Oba) uses a static permittivity of 5.9 to 14.1 by axis.", "The remaining notes are on the crystal's structure and ground state.", "The gap in r²SCAN is typically 20 to 30% too narrow, by our tests."], "caution": "Some of these results are doubtful; see the notes after them.", "values": {"host_band_gap_eV": 4.17, "stable_charges": null, "transition_levels": [{"charges": "+1/0", "above_valence_band_eV": 0.78, "below_conduction_band_eV": 3.39}, {"charges": "0/-1", "above_valence_band_eV": 2.39, "below_conduction_band_eV": 1.78}, {"charges": "-1/-3", "above_valence_band_eV": 3.36, "below_conduction_band_eV": 0.81}], "formation_energy_with_fermi_level_at_valence_band_top_eV": {"+1": 3.36, "0": 4.14, "-1": 6.53, "-2": 10.04, "-3": 13.25}, "formation_energy_with_fermi_level_in_mid_gap_eV": 4.14, "growth_for_these_energies": {"chemical_potentials_from_elements_at_0_K_eV": {"N": 0.0}, "in_equilibrium_with": ["the phases into which the crystal would decompose, in its place"]}, "unpaired_electrons": {"+1": 0, "0": 1, "-1": 0, "-3": 0}, "capture_of_a_carrier": {"charge_before": -1, "captures": "hole", "zero_phonon_line_eV": 2.39, "relaxation_energy_eV": 1.03, "mean_phonon_energy_meV": 104, "huang_rhys_factor": 9.9, "classical_barrier_to_nonradiative_capture_eV": 0.45, "emission_peak_if_radiative_eV": 1.37, "emission_width_at_300_K_eV": 0.78}}, "structure": {"cell": {"a": 5.429, "c": 27.472}, "sites": [["Al", "12c", 0, 0, 0.1652], ["C", "18e", 0.3137, 0, 0.25], ["N", "36f", 0.001, 0.3874, 0.54]], "relaxed_in": "r²SCAN", "starting_structure": "a calculated one from the Alexandria database"}, "ground_state": {"method": "r²SCAN", "program": "our DFT code", "energy_above_hull_meV_per_atom": 70, "magnetic_order": "none"}, "notes_on_the_results": {"notes": ["Aligned by the mean electrostatic potential, HSE06's valence-band top lies 0.54 eV below r²SCAN's, and its conduction-band bottom 0.23 eV above r²SCAN's, whose gap is 3.41 eV with the supercell's settings. Unless it is said below, a deep level stays put while those edges move, so its depth changes by that edge's shift.", "The level (−1/−3) takes more than one electron at once (negative U), and there the charge −2 lies 0.15 eV higher.", "At a charge of −3, it has 3 C at 1.48 Å. At a charge of −1, it has 1 C at 1.27 Å. At a charge of 0, with one unpaired electron and 61% of the atoms' spin on one N, it has 1 C at 1.36 Å and 1 N at 1.47 Å. At a charge of +1, it has 1 N at 1.32 Å and 1 C at 1.42 Å.", "By these energies the crystal can't form from N₂ at 1000 K and 1 bar (−1.03 eV for N), so, of the growths that its competing phases allow, the one that needs the least of that gas is taken, whether or not it is the best. These energies put the crystal 64 meV per atom above its competing phases of other formulas, so it is taken as level with them, which narrows the chemical potentials' range or fixes them.", "At a charge of −1 the defect can capture a hole from the valence-band top, which frees 2.39 eV. The atoms then move, by 2.0 amu^½ Å in mass-weighted distance, and give 1.03 eV to phonons, so the emission peaks at 1.37 eV. Of that relaxation, 0.32 eV is the correction for the cell's size, mostly for the ions' polarisation beyond it. The motion and its forces are only those within the cell. By the forces that set off that motion, the phonons' mean energy is 104 meV, and so the Huang–Rhys factor is 9.9. That makes the band 0.77 eV wide at half its height in the cold, and 0.78 eV at 300 K. The two states' parabolas cross 0.45 eV up, which is the classical barrier to capture without light. Any error in HSE06's gap passes into these energies. Stiff modes rule the phonons' mean energy, so the Huang–Rhys factor is a lower bound. The hole is taken from its band's edge, though by this method it first traps itself in this crystal, by perhaps 0.24 eV, which would lower the zero-phonon line by as much. In our tests in GaN, this method's emission peaks were 0.15 to 0.9 eV too low.", "A separate search, for the crystal's doping limits, found this defect lower, with a formation energy at the valence-band top of 2.60 eV at a charge of +3 and 2.84 eV at +2. So which charges are stable isn't settled, nor is any level or energy that this undercuts.", "These numbers aren't settled, and are only for information. The charges that came out stable are +1, 0, −1 and −3.", "No growth is in equilibrium with so unstable a crystal. Its own atoms' chemical potentials are on average 0.06 eV higher than those that are used, and one element's may be many times that, which would shift the formation energies, but not the levels.", "The size correction reaches 1.7 eV, so the energy at a charge of −3 is less sure. Each charge's spin was chosen at a k-point that splits degenerate levels, and in PBEsol unless another came close there, so a higher one may be the true one. Only its likeliest places were calculated, so a lower one may have been missed. Only the nearest neighbours are listed, so longer bonds may be left out. HSE06 often makes so wide a gap too narrow, by a few tenths of an eV or, in the widest, by over 2 eV, so levels may lie further from one edge or both than is given, and one just inside the true gap may be missed. The edges' error also passes into the formation energies of charged states, and of those with a shallow or localised carrier."], "on_the_method": {"known_error": "This sort of defect wasn't checked systematically, but donors' levels deeper than 0.1 eV were 0.4 eV from measured ones on average, and anion vacancies' 0.6 eV; formation energies were 0.5 eV off for Schottky and Frenkel pairs, nearly all in halides, and a like calculation of neutral oxygen vacancies was 0.8 eV off."}}, "run_times": {"this_property": ["Our DFT code, r²SCAN single point (22 atoms, 49 k-points): 4 s on 4 vCPUs (AMD EPYC 9R45).", "Our DFT code, HSE06 single point with band energies (22 atoms, 25 k-points, bands at 2 k-points): 28 s on 16 vCPUs (AMD EPYC).", "Our DFT code, r²SCAN single point with band energies (22 atoms, 108 k-points, bands at 4 k-points): 8 s on 4 vCPUs (AMD EPYC).", "Our DFT code, r²SCAN DFPT Γ-point phonons, permittivity and Born charges with their ground state (22 atoms, 49 k-points, further k-points of its own for the field's response): 25 s on 16 vCPUs (AMD EPYC).", "pydefect, finite-size charge corrections, 19 runs: 2 to 3 s each on 4 vCPUs (AMD EPYC), summing to 39 s.", "Its runs, timed or not, include those on the perfect crystal, and any on an element, but not those behind its hull of competing phases."]}}